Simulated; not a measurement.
{"formula": "RaGdCuO2(BO3)", "space_group": "P4bm", "property": "Bader charges", "method": {"name": "r²SCAN+U (U = 3 eV on Cu), with Bader's analysis of the density", "program": "our DFT code", "known_error": "In our tests on over 100 crystals, our DFT code's and VASP's mean charges of an element differed by 0.01 e in the median, and by about 0.3 e at most, in perchlorates, where our DFT code's match a calculation with all the electrons."}, "notes": ["Sites are numbered by element in the order of the structure's list, and are given only where an element's atoms differ by 0.05 e or more.", "A Bader charge is not an oxidation state: in a salt it's usually smaller, and in an alloy it also counts how the atoms share the space.", "Our own script averages the atoms' charges, and gives any maximum of the density on a bond between two like atoms of a non-metal or metalloid to those atoms.", "The values leave out spin–orbit coupling.", "The remaining notes are on the crystal's structure and ground state.", "Nearly all the compounds of Ra from which the hull is built are copies of like elements' compounds, so a missing competing phase is likelier than usual.", "In our tests on ten oxides and oxychlorides of divalent Cu, the gap in r²SCAN with a U missed measured ones by 0.4 eV on average, and was from 1.0 too narrow to 0.4 too wide.", "r²SCAN+U can choose the wrong magnetic order, or give one to a crystal that really has none."], "caution": "The crystal's structure or ground state is in some doubt; see the notes after the results.", "structure": {"cell": {"a": 5.514, "c": 7.594}, "sites": [["Ra", "2a", 0, 0, 0], ["Gd", "2a", 0, 0, 0.4944], ["Cu", "2b", 0.5, 0, 0.2861], ["B", "2b", 0.5, 0, 0.7473], ["O", "2b", 0.5, 0, 0.9296], ["O", "4c", 0.1554, 0.6554, 0.6596], ["O", "4c", 0.2531, 0.7531, 0.2993]], "relaxed_in": "r²SCAN+U (U = 3 eV on Cu)", "starting_structure": "a guess, made by putting other elements into another crystal's structure, with its cell estimated from like compounds, by learned potentials and a fit to DFT's volumes"}, "values": {"mean_charges_e": {"Ra": 1.63, "Gd": 2.2, "Cu": 1.11, "B": 2.41, "O": -1.47}, "charges_of_unlike_sites_e": {"O1": -1.61, "O2": -1.57, "O3": -1.29}, "mean_basin_volumes_Å3": {"Ra": 24.9, "Gd": 14.0, "Cu": 10.0, "B": 1.4, "O": 13.0}}, "ground_state": {"method": "r²SCAN+U", "program": "our DFT code", "energy_above_hull_meV_per_atom": 0, "magnetic_order": "antiferromagnetic", "kind_of_order_is_decided_in_this_method": false}, "notes_on_the_results": {"notes": ["The remaining notes are on the crystal's structure and ground state.", "One compound that might be among its lowest competing phases, Ra₂GdCu₃O₇ (structure by analogy, space group Pmmm, with 13 atoms in its primitive cell), went uncalculated, so the energy above the hull may be too low.", "The magnetic order is undecided, since the lowest states are too close to rank with confidence."]}, "run_times": {"this_property": ["Our DFT code, r²SCAN+U single point with Bader charges (18 atoms, 245 k-points, spin-polarised): 2.6 min on 16 vCPUs (Intel Xeon)."]}}